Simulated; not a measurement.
{"formula": "Ca2Zn3In", "space_group": "Cm", "property": "relaxed structure and formation energy", "method": {"name": "r²SCAN", "program": "dft", "known_error": "On alloys and other crystals with few anions or none in our tests, it missed measured formation enthalpies by 0.05 eV per atom and volumes by 1.5% on average. Its competing phases and elements may have used any of our builds. Put on one zero, their energies agreed within 0.13 meV per atom in nine of ten, but about one magnetic run in fifty ended in another state."}, "notes": ["A learned potential took the relaxation's first steps, and DFT finished it. No distortion of lower symmetry was looked for, except any that an order of spins or orbitals brings, so the crystal may be unstable against one.", "The hull is built from a list of measured and predicted phases of these elements, in the same method. Most of those were relaxed by a learned potential and then loosely by DFT, which in a few left the potential's cell as it was.", "The states at the Fermi level are averaged over about 0.1 eV.", "A label such as Ca1 counts that element's sites, in the structure's order.", "The formation energy is relative to fcc Ca, hcp Zn and tetragonal In.", "Our list of phases has no other structure of this formula, so none was compared."], "values": {"formation_energy_eV_per_atom": -0.386, "energy_above_hull_meV_per_atom": 7, "cohesive_energy_eV_per_atom": 2.22, "band_gap_eV": 0.0, "states_at_fermi_level_per_eV_per_atom": 0.42, "unenhanced_sommerfeld_coefficient_mJ_per_K2_per_mol_of_atoms": 0.98, "density_g_per_cm3": 4.86, "volume_Å3_per_atom": 22.27, "magnetic_order": "none", "dimensions_of_bonding": 3, "is_polar": true, "nearest_neighbours_Å": {"Zn–Zn": 2.61, "Zn–In": 2.72, "Ca–Zn": 3.12}, "neighbours": {"Ca1": "9 Zn at 3.16 to 3.49 Å, 3 In (2 at 3.19 and 1 at 3.25 Å) and 4 Ca (1 at 3.73, 1 at 3.82 and 2 at 3.95 Å)", "Ca2": "9 Zn at 3.12 to 3.37 Å, 3 In (1 at 3.30 and 2 at 3.35 Å) and 4 Ca (1 at 3.73, 1 at 3.82 and 2 at 3.95 Å)", "Zn1": "3 Zn (2 at 2.61 and 1 at 2.91 Å), 1 In at 2.79 Å and 6 Ca (2 at 3.20, 2 at 3.22 and 2 at 3.40 Å)", "Zn2": "2 Zn at 2.61 and 2.91 Å, 2 In at 2.72 Å and 6 Ca at 3.12 to 3.49 Å", "Zn3": "3 Zn at 2.61 Å, 1 In at 2.90 Å and 6 Ca at 3.16 to 3.37 Å", "In": "4 Zn (2 at 2.72, 1 at 2.79 and 1 at 2.90 Å) and 6 Ca at 3.19 to 3.35 Å"}, "lowest_mixture_of_other_formulas": [{"formula": "CaZn2", "space_group": "Imma", "share_of_atoms": 0.5, "formation_energy_eV_per_atom": -0.318, "structure_is_from": "the Materials Project"}, {"formula": "CaZnIn", "space_group": "Pnma", "share_of_atoms": 0.5, "formation_energy_eV_per_atom": -0.47, "structure_is_from": "OQMD"}], "energy_above_that_mixture_meV_per_atom": 7}, "structure": {"cell": {"a": 10.709, "b": 4.577, "c": 7.409, "beta": 132.61}, "sites": [["Ca", "2a", 0, 0, 0], ["Ca", "2a", 0.091, 0, 0.5953], ["Zn", "2a", 0.3699, 0, 0.1823], ["Zn", "2a", 0.3948, 0, 0.5985], ["Zn", "2a", 0.7101, 0, 0.0149], ["In", "2a", 0.7088, 0, 0.4044]], "relaxed_in": "r²SCAN", "before_relaxation": {"source": "a guess, made by putting other elements into another crystal's structure, and relaxing or resizing it with learned potentials", "space_group": "Cm", "cell": {"a": 10.663, "b": 4.592, "c": 7.404, "beta": 132.77}, "sites": [["Ca", "2a", 0, 0, 0], ["Ca", "2a", 0.0975, 0, 0.6009], ["Zn", "2a", 0.3709, 0, 0.1873], ["Zn", "2a", 0.3974, 0, 0.5965], ["Zn", "2a", 0.7116, 0, 0.0186], ["In", "2a", 0.7128, 0, 0.4044]]}}, "notes_on_the_results": {"notes": ["The relaxed crystal is itself among the listed phases, one built by analogy with a form of Ca₂Zn₃Ga.", "No lower state came from starting with parallel or opposed spins."]}, "run_times": {"relaxation_and_ground_state": ["The learned potential PET-MAD, first guess at the structure, which DFT may not use (6 atoms): 16 s on 4 vCPUs (AMD EPYC).", "r²SCAN single point, 7 runs (6 atoms): from 10 s (72 k-points, spin-polarised) to 34 s (756 k-points) on 4 vCPUs (AMD EPYC), summing to 2.6 min.", "r²SCAN single point, 4 runs (12 atoms, 128 k-points, spin-polarised, light settings): 12 to 14 s each on 16 vCPUs (AMD EPYC), summing to 51 s.", "r²SCAN relaxation (6 atoms, 288 k-points, 6 steps): 12 s on 16 vCPUs (AMD EPYC).", "r²SCAN single point with band energies (6 atoms, 360 k-points, bands at 444 k-points): 18 s on 16 vCPUs (AMD EPYC).", "Together these used 33 vCPU-minutes."]}}